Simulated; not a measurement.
{"formula": "Hf3ZrO8", "space_group": "I-42m", "property": "point defect", "of": {"defect": "Al on Hf's site", "site": ["Hf", "2a", 0, 0, 0]}, "method": {"name": "r²SCAN supercell at one k-point, searched from several starting structures in PBEsol, relaxed in VASP, given its energies by single points in our DFT code, corrected for its size, and set against HSE06's band edges, with VASP's changes of energy in a larger supercell of 144 atoms", "program": "VASP 6.6.1 for the supercells' structures, with our DFT code for their energies, our DFT code for the band edges and the permittivity, and pydefect 0.10.1 for the correction", "known_error": "Twenty-four acceptors' levels were 0.26 eV from measured ones on average, and mostly too deep; formation energies were 0.5 eV off for Schottky and Frenkel pairs, nearly all in halides, and a like calculation of neutral oxygen vacancies was 0.8 eV off; those tests had no larger supercell, with which 21 acceptors' error fell from 0.22 to 0.16 eV. All those tests but the oxygen vacancies' had VASP's energies for the supercells, and not our DFT code's. The cells weren't relaxed again in our DFT code, which would usually change the energies only slightly. A capture's relaxation and emission peak are more sensitive to that."}, "notes": ["The remaining notes are on the crystal's structure and ground state.", "The gap in r²SCAN is typically 20 to 30% too narrow, by our tests."], "caution": "Some of these results are doubtful; see the notes after them.", "values": {"host_band_gap_eV": 6.15, "stable_charges": [1, -1], "transition_levels": [{"charges": "+1/-1", "above_valence_band_eV": 1.41, "below_conduction_band_eV": 4.75}], "formation_energy_with_fermi_level_at_valence_band_top_eV": {"+1": 0.47, "0": 2.3, "-1": 3.29}, "formation_energy_with_fermi_level_in_mid_gap_eV": 0.21, "growth_for_these_energies": {"favours_the_defect": "most", "chemical_potentials_from_elements_at_0_K_eV": {"Al": -6.62, "Hf": -9.21}, "in_equilibrium_with": ["the phases into which the crystal would decompose, in its place", "O₂ gas at 1000 K and 1 bar", "solid ZrO₂ from the Materials Project", "solid Al₂O₃ from the Materials Project"]}, "capture_of_a_carrier": {"charge_before": 0, "captures": "electron", "zero_phonon_line_eV": 5.17, "relaxation_energy_eV": 1.81, "mean_phonon_energy_meV": 50, "huang_rhys_factor": 36.3, "classical_barrier_to_nonradiative_capture_eV": 1.56, "emission_peak_if_radiative_eV": 3.36, "emission_width_at_300_K_eV": 0.82}}, "structure": {"cell": {"a": 5.067, "c": 10.419}, "sites": [["Hf", "2a", 0, 0, 0], ["Hf", "4d", 0, 0.5, 0.25], ["Zr", "2b", 0, 0, 0.5], ["O", "8i", 0.2487, 0.2487, 0.0985], ["O", "8i", 0.2498, 0.2498, 0.3478]], "relaxed_in": "r²SCAN", "starting_structure": "an ordered model of a disordered alloy, made by putting other elements into a structure from the Materials Project or the Crystallography Open Database and relaxing it with the learned potential PET-OMat"}, "ground_state": {"method": "r²SCAN", "program": "our DFT code", "energy_above_hull_meV_per_atom": 43, "magnetic_order": "none"}, "notes_on_the_results": {"notes": ["Charges from +1 to −1 were calculated, in a supercell of 60 atoms whose images lie 9.6 Å apart. There, at one mean-value k-point, away from Γ, VASP relaxed 24 defect structures with PBEsol, and then, with r²SCAN, the best at each charge that the defect held. A relaxation stops, often at its first step in the second functional, once it is predicted to gain under 4 meV more in the first or 8 meV in the second, and that gain is counted. One that runs out of steps may have up to 50 meV left. The size correction (after Kumagai and Oba) uses a static permittivity of 17 to 129 by axis. Each of two sites of Hf had its own search through the charges. The numbers here are for the site Hf1, on which the defect costs least in r²SCAN, to within 0.05 eV, at a charge of +1.", "Aligned by the mean electrostatic potential, HSE06's valence-band top lies 0.68 eV below r²SCAN's, and its conduction-band bottom 0.45 eV above r²SCAN's, whose gap is 5.02 eV with the supercell's settings. These values leave out spin–orbit coupling, which hardly changes the ground state's gap. Unless it is said below, a deep level stays put while those edges move, so its depth changes by that edge's shift.", "The formation energies and levels are from single points in our DFT code with r²SCAN, at the same k-point, on the structures that VASP relaxed: the perfect cell's and the defect's at charges of +1, 0 and −1. The elements' energies are our DFT code's too, as the chemical potentials are. The structures, the spins, the orbitals that decide which states count, the changes in the larger supercell and the relaxation that follows a capture are VASP's. So are r²SCAN's own gap and band edges above, and the energy by which the perfect crystal traps a carrier, which therefore compares only roughly with the energies here. Any other structure's energy is VASP's, plus the two codes' difference at the nearest of those charges.", "With r²SCAN, VASP also relaxed the states that are stable or nearly so in a larger supercell, of 144 atoms whose images lie 11.9 Å apart, and corrected them likewise. That changed their energies by −0.18 eV at +1, −0.11 eV at 0 and +0.05 eV at −1. The results include those changes, while the structures, the relaxation that follows a capture and any other state's energy are the first cell's. Counting from the valence-band top, the first cell alone gave (+1/−1) at 1.29 eV. A still larger cell might move (+1/−1) by up to as much again, either way.", "The level (+1/−1) takes more than one electron at once (negative U), and there the charge 0 lies 0.43 eV higher.", "At a charge of −1, it has 4 O at 1.84 Å, where Hf had 8 O at 2.06 to 2.39 Å (of which 4 O are now 2.66 Å away). At a charge of +1, it has 6 O at 1.81 to 2.52 Å, where Hf had 8 O at 2.06 to 2.39 Å (of which 2 O are now 2.79 to 2.86 Å away), and lies 0.5 Å off the site, and one O atom has moved 1.2 Å off its site.", "These energies put the crystal 43 meV per atom above its competing phases of other formulas, so it is taken as level with them, which narrows the chemical potentials' range or fixes them.", "At a charge of 0 the defect can capture an electron from the conduction-band bottom, which frees 5.17 eV. The atoms then move, by 4.3 amu^½ Å in mass-weighted distance, and give 1.81 eV to phonons, so the emission peaks at 3.36 eV. Of that relaxation, 0.44 eV is the correction for the cell's size, mostly for the ions' polarisation beyond it. The motion and its forces are only those within the cell. By the forces that set off that motion, the phonons' mean energy is 50 meV, and so the Huang–Rhys factor is 36. That makes the band 0.71 eV wide at half its height in the cold, and 0.82 eV at 300 K. The two states' parabolas cross 1.6 eV up, which is the classical barrier to capture without light. Any error in HSE06's gap passes into these energies. This capture is at the level (0/−1), 0.98 eV above the valence-band top and 5.17 eV below the conduction-band bottom. That isn't among the levels above, since the state at a charge of 0 misses being stable by 0.43 eV where it comes nearest. In that state, with one unpaired electron and 85% of the atoms' spin on two O, it has 5 O at 1.82 to 2.24 Å, where Hf had 8 O at 2.06 to 2.39 Å (of which 3 O are now 2.66 to 2.79 Å away), and lies 0.3 Å off the site. Stiff modes rule the phonons' mean energy, so the Huang–Rhys factor is a lower bound. The electron is taken from its band's edge, though by this method it first traps itself in this crystal, by 0.68 eV, which would lower the zero-phonon line by as much. In our tests in GaN, this method's emission peaks were 0.15 to 0.9 eV too low.", "The levels on the other site are only for information, and are from r²SCAN's energies in the first supercell, counted from HSE06's valence-band top. On Hf2 it costs 0.05 eV more in mid-gap, and has (+1/−1) at 1.28 eV.", "O₂ is taken as no richer than at 1000 K and 1 bar, and all else is at 0 K. With the Fermi level less than 2.87 eV below the conduction-band bottom its energy is below zero, so it would form until it had pushed the Fermi level back.", "This Al has no valence electron left to give once the defect's charge is −1, so at +1 the further holes are on the host's atoms, some of which may have formed a new bond. Only the nearest neighbours are listed, so longer bonds may be left out. An element's sites are numbered in the order in which the structure lists them. HSE06 often makes so wide a gap too narrow, by a few tenths of an eV or, in the widest, by over 2 eV, so levels may lie further from one edge or both than is given, and one just inside the true gap may be missed. The edges' error also passes into the formation energies of charged states, and of those with a shallow or localised carrier."]}, "run_times": {"this_property": ["Our DFT code, HSE06 single point with band energies (12 atoms, 75 k-points, bands at 6 k-points): 74 s on 16 vCPUs (AMD EPYC).", "Our DFT code, r²SCAN single point with band energies (12 atoms, 147 k-points, bands at 4 k-points): 9 s on 4 vCPUs (AMD EPYC).", "Our DFT code, r²SCAN DFPT Γ-point phonons, permittivity and Born charges with their ground state (12 atoms, 75 k-points, further k-points of its own for the field's response): 20 s on 16 vCPUs (AMD EPYC).", "pydefect, finite-size charge corrections, 24 runs: 2 to 5 s each on 4 vCPUs, summing to 55 s.", "Our DFT code, r²SCAN single point, 4 runs (60 atoms, 1 k-point): from 23 s (charged cell) to 42 s (spin-polarised) on 4 vCPUs (Intel Xeon), summing to 1.9 min.", "Its runs, timed or not, include those on the perfect crystal, and any on an element, but not those behind its hull of competing phases."]}}